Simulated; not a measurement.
{"film": "amorphous InGaZnO₄ of low density (5.53 g/cm³)", "defect": "an oxygen vacancy", "method": "Plane-wave PAW DFT in VASP 6.6.1, with the potentials In_d, Ga_d_GW, Zn, O and H, at 450 eV, in a periodic amorphous cell of about 72 metal atoms, made self-consistent at the one k-point (¼, ¼, ¼). Each run begins with a rough one in PBEsol, which in a charged cell gives a BRMIX warning, as it starts from neutral atoms. Every run is a single point at a structure that r²SCAN relaxed in our DFT code, in a cell that a learned potential had quenched. A defect's structure is a minimum from a search about one site. It needn't be the lowest there, nor its charge the stable one. The cell has one defect for about 100 O, and a uniform background cancels any charge. Its O are matched to the perfect film's by the least movement, which also names any vacant site, and a distance from the defect is from the nearest of that site and its H. r²SCAN and LAK are meta-GGAs, and HSE06 is a screened hybrid. A hyperfine coupling, as ESR or ENDOR sees it, is between the cell's one unpaired electron and a nucleus, with the atoms at rest, scalar relativity and no spin–orbit coupling. It has an isotropic (Fermi contact) part and a dipolar one, and its principal values include both. The core's polarisation is included for O, and left out for the metals. The nuclear g-factors are 5.586 for ¹H, −0.758 for ¹⁷O, 1.231 for ¹¹⁵In, 1.344 for ⁶⁹Ga and 0.350 for ⁶⁷Zn, from PySCF's table. An atom's spin is that within its own sphere, so the atoms' spins add up to less than one, and H's small sphere holds only about 37% of a neutral H atom's. The spread is the share of the atoms over which the spin lies, by the participation ratio of their spins' sizes. The pattern's standard deviation is that in field of all the ESR lines together, resolved splittings included, from the couplings of all the cell's In, Ga and H, taken as those isotopes, over all directions, at a g of 2 and in a much greater field. It isn't one line's width, and where one nucleus gives most of it, ESR may see separate lines. In, Ga and Zn count as bonded to O within 2.65, 2.35 and 2.5 Å, and to H within 2.45, 2.2 and 2.25, and H to O within 1.3.", "film's_making": "The film is modelled by 8 cubic, periodic and stoichiometric cells of 168 atoms, with no surface and no hydrogen of their own. A learned potential cooled each from a melt, at 10 K/ps from 1,900 to 700 K, in a swollen box that it then released, which left it less dense, with wider voids. r²SCAN relaxed the cells to zero pressure, though a cube keeps a shear stress of about 1 GPa, and aged them: it put a vacancy (neutral, and +2) or a proton at each O, or a hydride beside each metal atom, relaxed, undid that and relaxed again, and kept any form that was over 0.04 eV lower with no O–O or metal–metal bond. A wider search can still find lower ones. A sputtered or ALD film isn't made so, and its structure may differ.", "known_errors": "Such a form is almost never the stable one, and many sites have none. Of about 2,100, 99% lay over the mean of the two neighbouring charges in HSE06, and a neutral H atom by 1.7 to 3.2 eV. In eight small radicals in r²SCAN, each element's largest principal values were on average within 3% of those of PySCF with all electrons. In another, whose spin lies in a p orbital of O, r²SCAN's isotropic part there was 50% too large, and HSE06's 4%. At a Zn with spin in its d shell, the core's term that is left out can exceed the isotropic coupling. In six defects' cells in r²SCAN, four k-points moved the largest isotropic coupling by at most 3%, though in three the gap closed, so a larger cell, which wasn't tried, might not hold the electron so. LAK's and HSE06's values are at r²SCAN's structure, and would differ at their own. No second code has repeated a film.", "lab_check": "Against the largest principal values at ten nuclei, of interstitial Zn in ZnSe, H in CaF₂, muonium in MgO and the radicals ZnH, GaO and InO, HSE06's median miss was 5%, with eight within 30%, which passes our bars of 15% and three quarters. r²SCAN's was 5%, and LAK's 6%. But the only Ga and In among them, in GaO and InO, were 46 and 68% too small in HSE06, 30 and 44% in r²SCAN, and 10 and 12% in LAK. We found no measured coupling of a vacancy, or in a film.", "series": "Hyperfine couplings: oxygen vacancies in amorphous InGaZnO₄ of low density (5.53 g/cm³)", "cell": {"name": "cell 2, site 166, from a later search", "atoms_with_no_defect": "In24 Ga24 Zn24 O96", "side_Å": 12.94, "film's_density_g/cm³": 5.53}, "charge": "+1", "metals_about_the_vacant_site_in_the_perfect_film": "In3Ga", "atoms_within_4_Å_of_the_defect_or_described_below,_by_their_numbers_in_this_cell,_xyz_in_Å": "the vacant site: 0.00 0.00 0.00; In 2: -1.10 -0.78 1.07; Ga 43: -0.77 -0.29 -1.86; O 104: 1.05 -1.95 0.55; O 89: 1.86 1.35 0.09; In 0: 0.23 2.17 1.19; In 13: 2.47 -0.58 -0.23; O 143: -0.57 0.69 2.48; O 126: 0.26 1.02 -2.66; O 121: -0.61 -2.06 -2.14; O 109: -0.26 3.01 -0.66; O 145: -2.45 0.40 -1.91; O 165: -2.28 -2.27 0.12; O 119: -3.17 0.12 1.02; O 83: 2.27 -1.09 -2.19; Zn 65: 0.41 -3.19 -0.92; In 18: 1.57 2.71 -1.58; O 91: -0.76 -2.32 2.58; Ga 38: 0.88 -3.16 2.12; In 20: -3.71 -1.04 -0.86; In 14: -0.25 -3.00 -4.00; In 11: -2.14 -3.72 1.57", "electrons": "one more than O²⁻, OH⁻, H⁻ and H₂ need", "spin's_spread": {"r²SCAN": 0.064, "LAK": 0.06, "HSE06": 0.054}, "atom_with_the_most_spin_in_its_sphere": {"r²SCAN": "In 2", "LAK": "In 2", "HSE06": "In 2"}, "nuclei,_which_are_any_H_and_the_atoms_with_the_most_spin_or_contact_density": [{"nucleus": "¹¹⁵In of atom 2", "neighbours": "O at 2.10, 2.12, 2.18, 2.26 and 2.50 Å; nearest metal Ga at 2.99 Å", "from_the_defect_Å": 1.72, "in_the_perfect_film": "O at 2.08, 2.10, 2.11, 2.14 and 2.14 Å; nearest metal In at 3.13 Å", "moved_from_there_Å": 0.44, "spin_in_s,_p_and_d": {"r²SCAN": "0.059 0.057 0.013", "LAK": "0.061 0.065 0.011", "HSE06": "0.072 0.060 0.014"}, "isotropic_coupling_MHz": {"r²SCAN": 1788, "LAK": 1758, "HSE06": 1979}, "principal_values_MHz": {"r²SCAN": [1720, 1723, 1920], "LAK": [1685, 1687, 1903], "HSE06": [1906, 1906, 2125]}}, {"nucleus": "⁶⁹Ga of atom 43", "neighbours": "O at 1.80, 1.82 and 1.85 Å; nearest metal In at 2.99 Å", "from_the_defect_Å": 2.03, "in_the_perfect_film": "O at 1.82, 1.84, 1.87 and 1.87 Å; nearest metal Ga at 3.10 Å", "moved_from_there_Å": 0.16, "spin_in_s,_p_and_d": {"r²SCAN": "0.036 0.059 0.015", "LAK": "0.035 0.061 0.015", "HSE06": "0.035 0.062 0.016"}, "isotropic_coupling_MHz": {"r²SCAN": 670, "LAK": 667, "HSE06": 650}, "principal_values_MHz": {"r²SCAN": [625, 629, 757], "LAK": [616, 621, 764], "HSE06": [604, 607, 739]}}, {"nucleus": "¹⁷O of atom 145", "neighbours_(and_how_many_O_each_metal_has)": "Ga at 1.82 Å (3 O), In at 2.18 Å (5 O), In at 2.18 Å (6 O)", "from_the_defect_Å": 3.13, "in_the_perfect_film": "Ga at 1.84 Å (4 O), In at 2.16 Å (5 O), In at 2.16 Å (6 O)", "moved_from_there_Å": 0.13, "spin_in_s,_p_and_d": {"r²SCAN": "0.004 0.056 0.000", "LAK": "0.004 0.059 0.000", "HSE06": "0.004 0.054 0.000"}, "isotropic_coupling_MHz": {"r²SCAN": -35.4, "LAK": -37.6, "HSE06": -33.9}, "principal_values_MHz": {"r²SCAN": [-24.0, -24.2, -57.9], "LAK": [-26.3, -26.6, -59.9], "HSE06": [-22.7, -23.0, -56.0]}}, {"nucleus": "¹⁷O of atom 165", "neighbours_(and_how_many_O_each_metal_has)": "In at 2.06 Å (6 O), In at 2.12 Å (5 O), In at 2.13 Å (6 O)", "from_the_defect_Å": 3.21, "in_the_perfect_film": "In at 2.04 Å (5 O), In at 2.10 Å (5 O), In at 2.11 Å (6 O)", "moved_from_there_Å": 0.15, "spin_in_s,_p_and_d": {"r²SCAN": "0.004 0.048 0.000", "LAK": "0.004 0.047 0.000", "HSE06": "0.005 0.049 0.000"}, "isotropic_coupling_MHz": {"r²SCAN": -37.7, "LAK": -37.8, "HSE06": -38.8}, "principal_values_MHz": {"r²SCAN": [-28.2, -28.5, -56.4], "LAK": [-28.9, -29.3, -55.3], "HSE06": [-28.9, -29.1, -58.3]}}, {"nucleus": "¹¹⁵In of atom 14", "neighbours": "O at 2.10, 2.11, 2.11, 2.19 and 2.21 Å; nearest metal Ga at 3.12 Å", "from_the_defect_Å": 5.01, "in_the_perfect_film": "O at 2.09, 2.10, 2.13, 2.16 and 2.24 Å; nearest metal Zn at 3.04 Å", "moved_from_there_Å": 0.09, "spin_in_s,_p_and_d": {"r²SCAN": "0.005 0.002 0.001", "LAK": "0.005 0.002 0.001", "HSE06": "0.005 0.002 0.001"}, "isotropic_coupling_MHz": {"r²SCAN": 146, "LAK": 125, "HSE06": 128}, "principal_values_MHz": {"r²SCAN": [143, 143, 152], "LAK": [122, 122, 132], "HSE06": [125, 125, 134]}}, {"nucleus": "¹¹⁵In of atom 11", "neighbours": "O at 2.06, 2.07, 2.12, 2.22, 2.37 and 2.42 Å; nearest metal Zn at 2.96 Å", "from_the_defect_Å": 4.57, "in_the_perfect_film": "O at 2.04, 2.07, 2.12, 2.15 and 2.29 Å; nearest metal Zn at 3.02 Å", "moved_from_there_Å": 0.23, "spin_in_s,_p_and_d": {"r²SCAN": "0.002 0.001 0.001", "LAK": "0.002 0.001 0.000", "HSE06": "0.002 0.001 0.001"}, "isotropic_coupling_MHz": {"r²SCAN": 71.4, "LAK": 56.1, "HSE06": 62.1}, "principal_values_MHz": {"r²SCAN": [69.8, 70.5, 73.8], "LAK": [54.6, 55.3, 58.4], "HSE06": [60.6, 61.1, 64.7]}}], "ESR_pattern's_standard_deviation_mT": {"whole": {"r²SCAN": 186.7, "LAK": 183.4, "HSE06": 205.7}, "without_the_nucleus_that_adds_most": {"r²SCAN": 33.2, "LAK": 31.2, "HSE06": 30.9}}, "run_times": ["r²SCAN single point with spin, and hyperfine couplings, in VASP (167 atoms): 1,941 s on 16 vCPUs (Intel Xeon).", "LAK single point with spin, and hyperfine couplings, in VASP (167 atoms): 2,659 s on 16 vCPUs (AMD EPYC).", "HSE06 single point with spin, and hyperfine couplings, in VASP (167 atoms): 3,198 s on 32 vCPUs (AMD EPYC)."]}